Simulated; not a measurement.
{"formula": "Sr2Ag3Sn4Ge", "space_group": "P-4m2", "property": "orbital make-up of the electronic states", "method": {"name": "r²SCAN, with Löwdin's projections of the states", "program": "our DFT code", "known_error": "In our tests on 61 crystals, our DFT code and VASP agreed within 0.05 eV on a centre and 1 point on a share nine times in ten, but another choice of orbitals often changes a share by 10 to 60% of itself, and typically moves a centre by 0.1 eV, or by 0.3 for an early metal's d and 0.7 for a metal's p."}, "notes": ["Our DFT code projects the states on free atoms' orbitals, made orthogonal by Löwdin's method, and our own script averages over energy, so counts and shares are approximate.", "A shell's centre is the mean energy of the middle 80% of its filled states, over all its element's atoms, and its marks are the means around their 10% and 90% points. Its count includes its share of the bonds, so a formally empty shell has one too.", "Energies are from the Fermi level, and states are counted down to −12 eV, or −17 for Sn 5s, Sn 5p, Ge 4s and Ge 4p. A shell may have gaps between its marks, so its centre is a mean and needn't be a level. Weight in a distant band can pull a mark far out, and the centre too.", "Densities of states are of both spins, and are converged to about 5%, except beside narrow peaks and in dips. Those at the Fermi level are averaged over about 0.1 eV, so beside a steep edge they take in its tail.", "The rest of the states lies in shells that aren't named, such as most elements' outer s, or in no orbital, as between the atoms. Most metals' empty p shells aren't projected on, so their neighbours' counts and shares take in part of that weight.", "The empty d shell of Sr is projected on for the shares, and not for the counts.", "The d shell of Sr is wide enough to take in part of the neighbours' states, so its weight at the Fermi level can be too high.", "These states are calculated without spin–orbit coupling, which would split Sn 5p."], "structure": {"cell": {"a": 4.681, "c": 11.756}, "sites": [["Sr", "2g", 0, 0.5, 0.247], ["Ag", "1a", 0, 0, 0], ["Ag", "2g", 0, 0.5, 0.6394], ["Sn", "1c", 0.5, 0.5, 0.5], ["Sn", "1d", 0, 0, 0.5], ["Sn", "2g", 0, 0.5, 0.8684], ["Ge", "1b", 0.5, 0.5, 0]], "relaxed_in": "r²SCAN", "starting_structure": "a calculated one from the Alexandria database"}, "values": {"filled_shells": {"Ag 4d": {"electrons_per_atom": 9.8, "centre_eV": -5.24, "lower_mark_eV": -5.9, "upper_mark_eV": -4.3}, "Sn 5s": {"electrons_per_atom": 1.6, "centre_eV": -7.34, "lower_mark_eV": -9.9, "upper_mark_eV": -2.5}, "Sn 5p": {"electrons_per_atom": 3.2, "centre_eV": -2.72, "lower_mark_eV": -6.5, "upper_mark_eV": -0.5}, "Ge 4s": {"electrons_per_atom": 1.6, "centre_eV": -8.41, "lower_mark_eV": -10.7, "upper_mark_eV": -2.4}, "Ge 4p": {"electrons_per_atom": 2.8, "centre_eV": -3.6, "lower_mark_eV": -8.0, "upper_mark_eV": -1.1}}, "states_at_the_fermi_level_per_eV_per_atom": 0.36, "mean_states_per_eV_per_atom_in_ranges_from_the_fermi_level": {"−1.5 to 0 eV": 0.42, "−0.3 to 0 eV": 0.38, "0 to 0.3 eV": 0.3, "0 to 1.5 eV": 0.29}, "shares_at_the_fermi_level_percent": {"Sn 5p": 56, "Sr 4d": 16, "Sn 5s": 6, "Ag 4d": 6, "Ge 4p": 5, "Ge 4s": 3, "the rest": 9}, "states_at_the_fermi_level_per_eV_per_atom_of_its_element": {"Sr 4d": 0.29, "Ag 4d": 0.067, "Sn 5s": 0.054, "Sn 5p": 0.51, "Ge 4s": 0.096, "Ge 4p": 0.19}}, "ground_state": {"method": "r²SCAN", "program": "our DFT code", "energy_above_hull_meV_per_atom": 49, "magnetic_order": "none"}, "notes_on_the_results": {"notes": ["Within 1.5 eV of the Fermi level the density of states, per eV and atom and averaged over about 0.1 eV, is highest (0.51) at the lower end of that range. Within 1.5 eV of the Fermi level it is lowest (0.22) at +0.70 eV."]}, "run_times": {"this_property": ["Our DFT code, r²SCAN single point with density of states, 2 runs (10 atoms, 192 k-points, 1,176-point k-mesh for the density of states): 34 to 40 s each on 16 vCPUs (AMD EPYC).", "Of these, the runs added for the analysis of the shells (methods run: r²SCAN) used 11 vCPU-minutes.", "Of these, the runs added for the analysis of the Fermi level (methods run: r²SCAN) used 9.1 vCPU-minutes.", "A calculation may also rest on runs that weren't added for it."]}}